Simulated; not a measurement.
{"material": "amorphous Hf₈₆Al₁₄ oxynitride with 49% N", "family": "amorphous high-κ oxides", "design": {"base": "Hf", "second": "Al", "second_percent": 14, "third": null, "third_percent": 0, "fourth": null, "fourth_percent": 0, "nitrogen": 49}, "nominal_atomic_percent": {"Al": 5.49, "Hf": 33.72, "N": 29.79, "O": 31.0}, "method": "One cell of this glass, which learned potentials quenched from the melt and DFT then relaxed. One cell's values scatter about the glass's. Springs kept the hot anions from pairing. So fast a quench leaves more disorder than a real glass has, and the composition may really crystallise or unmix. VASP then calculated the cells in r²SCAN+rVV10 at one k-point, without spin. A cell counts as relaxed if no force is over 0.15 eV/Å. A learned potential proposes how the ions follow a strain or a field, and directions in which it slides are pinned. That can leave one cell's modulus a fifth too high. The moduli are Voigt's averages, an upper bound. Neighbours are counted within 1.32 times the cation's usual distance to its three nearest anions, and their means are over the cations. The mean bond length averages each kind of bond's median. The formation energy is from the elements' crystals and molecules, whose runs had their own cutoff and k-meshes, with no correction. The electrons' responses are plain r²SCAN's. The spectrum is of independent electrons on a finer mesh, with the empty bands raised by HSE06's shift. Tauc's line is fitted where α is 30,000 to 200,000 per cm, and no gap is given where it ends well below the cells' lowest transitions. The index is at 633 nm, from ε∞ in a finite field, with that spectrum's dispersion.", "check_against_measurements": {"summary": "Against measurements on dense films and bulk glasses of oxides and oxynitrides, this method's mean error, and its root-mean-square error in a change, were: density 1% low and 5% (45 cases); Young's modulus 18% low and 21% (29 cases); index 1% high and 3% (34 cases); dielectric constant κ 3% low and 37% (76 cases); Tauc gap 13% low and 23% (31 cases, and 1 with no value). Over amorphous materials of all sorts, they were 1% high and 2% for 50 bond lengths, and 1% high and 13% for 53 coordination numbers. No formation energy or thermal conductivity was compared.", "properties": {"density": {"bar": "met", "least_change_taken_as_resolved": "12%"}, "Young's modulus": {"bar": "missed, with an error in a change of 21% (23% among films), against a bar of 11% and 64% for predicting no change", "least_change_taken_as_resolved": "26%"}, "refractive index": {"bar": "missed, with an error in a change of 4.1% among films, against a bar of 3.5% and 19% for predicting no change", "least_change_taken_as_resolved": "7%"}, "dielectric constant κ": {"bar": "missed, with an error in a change of 37% (45% among films), against a bar of 15% and 90% for predicting no change", "least_change_taken_as_resolved": "57%"}, "Tauc gap": {"bar": "missed, with an error in a change of 23%, against a bar of 9% and 39% for predicting no change", "least_change_taken_as_resolved": "26%"}, "mean bond length": {"bar": "missed, with an error in a change of 2.7% among films, against a bar of 2% and 22% for predicting no change", "least_change_taken_as_resolved": "4%"}, "mean coordination number": {"bar": "missed, with an error in a change of 13% (15% among films), against a bar of 10% and 69% for predicting no change", "least_change_taken_as_resolved": "17%"}}}, "atoms_in_the_cell": {"Al": 6, "Hf": 34, "N": 30, "O": 32}, "density_g_per_cm3": 9.434, "youngs_modulus_gpa": 162.91, "mean_coordination": 5.7, "mean_bond_length_angstrom": 2.12, "formation_energy_ev_per_atom": -2.679, "static_dielectric_constant": 22.962, "refractive_index": 2.415, "tauc_gap_ev": 3.211, "bulk_modulus_gpa": 160.225, "shear_modulus_gpa": 61.22, "electronic_dielectric_constant": 5.505, "hse06_gap_between_levels_at_gamma_ev": 3.422, "failures": [], "structure_from_the_learned_potential": {"cubic_cell_side_angstrom": 10.799, "positions_angstrom": {"Al": [[7.65, 0.116, 5.681], [8.577, 6.311, 4.418], [2.442, 9.615, 9.605], [10.256, 0.764, 5.526], [8.784, 5.111, 1.933], [8.557, 6.845, 9.97]], "Hf": [[7.996, 1.494, 8.273], [3.97, 5.104, 9.979], [1.309, 6.732, 8.76], [0.568, 5.912, 3.904], [3.287, 7.661, 1.243], [10.065, 4.139, 8.882], [0.189, 7.745, 0.821], [5.043, 8.054, 9.023], [4.901, 0.591, 0.159], [4.087, 2.946, 1.827], [1.101, 4.8, 1.023], [7.845, 9.858, 0.108], [5.832, 5.011, 3.662], [1.952, 2.777, 4.357], [3.532, 10.426, 4.7], [5.929, 9.371, 3.151], [0.591, 8.867, 5.774], [5.23, 2.217, 5.213], [1.749, 2.024, 10.42], [9.022, 9.898, 3.206], [6.473, 6.968, 1.247], [1.72, 10.543, 1.961], [3.459, 4.909, 6.424], [6.523, 7.973, 6.21], [2.094, 1.575, 7.46], [8.79, 3.148, 5.184], [10.399, 10.246, 8.423], [6.554, 5.045, 7.62], [6.868, 3.824, 0.192], [3.499, 7.409, 4.255], [7.233, 1.789, 2.792], [9.47, 1.877, 0.542], [9.367, 6.885, 7.027], [5.017, 0.44, 7.864]], "N": [[3.98, 3.352, 3.832], [10.422, 6.08, 1.995], [7.516, 9.316, 4.637], [6.54, 1.246, 6.723], [1.893, 6.455, 0.044], [10.149, 7.269, 5.01], [4.686, 6.889, 10.729], [2.882, 3.79, 0.372], [9.103, 0.325, 6.961], [9.088, 0.351, 9.776], [2.386, 3.249, 6.241], [5.848, 2.145, 1.126], [3.767, 0.854, 6.296], [0.136, 8.286, 7.773], [5.485, 0.589, 3.831], [0.064, 3.464, 10.768], [1.951, 9.082, 0.485], [2.455, 8.804, 5.333], [5.722, 4.246, 9.381], [8.437, 3.24, 1.792], [6.86, 3.302, 4.308], [7.87, 5.654, 0.392], [4.989, 7.4, 2.646], [8.585, 1.125, 4.391], [1.369, 0.22, 9.177], [8.381, 0.365, 1.684], [7.512, 6.005, 3.003], [7.608, 6.128, 5.941], [5.393, 6.655, 7.638], [3.132, 1.124, 1.062]], "O": [[10.359, 6.225, 9.927], [5.63, 9.372, 7.5], [2.174, 5.988, 5.217], [8.655, 3.309, 7.236], [9.616, 4.771, 4.312], [1.277, 4.123, 3.015], [5.232, 3.873, 6.563], [8.115, 8.377, 7.38], [7.69, 8.604, 1.967], [3.369, 9.409, 2.782], [3.572, 1.738, 8.945], [10.57, 10.173, 4.484], [5.43, 4.711, 1.637], [5.799, 9.907, 1.047], [4.977, 8.809, 4.92], [0.833, 0.135, 6.604], [2.863, 8.117, 8.7], [6.442, 0.636, 9.487], [4.189, 10.021, 9.545], [2.815, 5.351, 8.314], [0.723, 2.76, 8.452], [2.102, 0.821, 3.79], [0.1, 5.467, 7.558], [8.407, 2.975, 9.771], [9.403, 8.447, 10.527], [10.769, 2.407, 5.129], [8.362, 5.757, 8.516], [0.488, 1.125, 1.087], [10.734, 9.244, 2.169], [4.734, 6.008, 5.04], [6.979, 8.038, 10.085], [2.104, 6.908, 2.767]]}}, "structure_relaxed_by_dft": {"cubic_cell_side_angstrom": 10.803, "positions_angstrom": {"Al": [[7.677, 0.125, 5.698], [8.579, 6.32, 4.42], [2.442, 9.603, 9.595], [10.266, 0.774, 5.52], [8.787, 5.119, 1.928], [8.549, 6.871, 9.968]], "Hf": [[7.99, 1.497, 8.289], [3.943, 5.106, 10.017], [1.321, 6.724, 8.756], [0.571, 5.933, 3.915], [3.29, 7.672, 1.252], [10.061, 4.117, 8.865], [0.17, 7.737, 0.8], [5.04, 8.049, 9.023], [4.89, 0.587, 0.154], [4.089, 2.933, 1.839], [1.106, 4.785, 1.045], [7.825, 9.882, 0.094], [5.828, 5.016, 3.654], [1.945, 2.781, 4.37], [3.544, 10.436, 4.684], [5.937, 9.377, 3.161], [0.597, 8.886, 5.775], [5.231, 2.23, 5.246], [1.749, 2.002, 10.429], [9.03, 9.91, 3.207], [6.473, 6.983, 1.238], [1.701, 10.524, 1.967], [3.472, 4.917, 6.426], [6.526, 7.986, 6.212], [2.099, 1.565, 7.464], [8.798, 3.163, 5.183], [10.4, 10.253, 8.426], [6.57, 5.043, 7.626], [6.864, 3.835, 0.183], [3.502, 7.402, 4.26], [7.242, 1.8, 2.78], [9.478, 1.882, 0.534], [9.372, 6.888, 7.043], [5.021, 0.412, 7.87]], "N": [[3.99, 3.375, 3.847], [10.431, 6.082, 1.989], [7.525, 9.329, 4.652], [6.545, 1.232, 6.738], [1.912, 6.425, 0.041], [10.147, 7.294, 5.006], [4.691, 6.896, 10.744], [2.872, 3.765, 0.391], [9.13, 0.35, 6.974], [9.097, 0.37, 9.787], [2.423, 3.243, 6.254], [5.854, 2.146, 1.118], [3.784, 0.839, 6.298], [0.154, 8.289, 7.769], [5.464, 0.592, 3.818], [0.074, 3.47, 10.739], [1.928, 9.075, 0.472], [2.455, 8.805, 5.312], [5.698, 4.258, 9.389], [8.443, 3.243, 1.794], [6.868, 3.304, 4.314], [7.879, 5.668, 0.389], [4.985, 7.394, 2.651], [8.605, 1.128, 4.395], [1.379, 0.219, 9.171], [8.368, 0.369, 1.679], [7.515, 5.996, 3.003], [7.629, 6.14, 5.958], [5.4, 6.657, 7.624], [3.125, 1.119, 1.064]], "O": [[10.364, 6.318, 9.93], [5.637, 9.357, 7.503], [2.175, 5.989, 5.227], [8.634, 3.323, 7.238], [9.63, 4.789, 4.333], [1.273, 4.126, 3.035], [5.254, 3.882, 6.56], [8.122, 8.383, 7.404], [7.678, 8.622, 1.985], [3.351, 9.399, 2.773], [3.579, 1.711, 8.956], [10.59, 10.194, 4.473], [5.421, 4.703, 1.623], [5.773, 9.894, 1.054], [4.974, 8.8, 4.914], [0.84, 0.131, 6.605], [2.871, 8.101, 8.699], [6.458, 0.603, 9.5], [4.19, 10.006, 9.551], [2.835, 5.346, 8.32], [0.67, 2.722, 8.413], [2.115, 0.84, 3.778], [0.102, 5.473, 7.58], [8.402, 2.974, 9.78], [9.377, 8.485, 10.538], [10.789, 2.419, 5.14], [8.373, 5.753, 8.528], [0.49, 1.115, 1.075], [10.723, 9.25, 2.157], [4.749, 6.009, 5.043], [6.969, 8.046, 10.086], [2.11, 6.889, 2.761]]}}, "run_times": ["melt and quench on the learned potential PET-MAD-S 1.6 (with VASP's single points, to correct its pressure), 6 runs (97 to 102 atoms): 8,356 to 9,440 s each on 4 vCPUs (AMD EPYC).", "r²SCAN+rVV10 relaxation in VASP, 6 runs (97 to 102 atoms): 484 to 602 s each on 16 vCPUs (AMD EPYC).", "r²SCAN response to a field in VASP, 4 runs (97 to 102 atoms): 945 to 2,781 s each on 16 vCPUs (AMD EPYC, Intel Xeon).", "r²SCAN+rVV10 force constants in VASP, 4 runs (97 to 102 atoms): 506 to 941 s each on 16 vCPUs (AMD EPYC, Intel Xeon).", "r²SCAN+rVV10 elastic constants in VASP, 6 runs (97 to 102 atoms): 948 to 1,542 s each on 16 vCPUs (AMD EPYC, Intel Xeon).", "HSE06 levels in VASP, 4 runs (97 to 102 atoms): 217 to 295 s each on 16 vCPUs (AMD EPYC, Intel Xeon).", "r²SCAN optical spectrum in VASP, 4 runs (97 to 102 atoms): 498 to 828 s each on 16 vCPUs (AMD EPYC, Intel Xeon)."]}